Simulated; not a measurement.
{"film": "amorphous In–Ga–Zn oxide (In:Ga:Zn = 2:3:1)", "defect": "one F in place of an O", "series": "F atoms in place of O in amorphous In–Ga–Zn oxide (In:Ga:Zn = 2:3:1), from site to site", "method": "Plane-wave PAW DFT in our DFT code, at the one k-point (¼, ¼, ¼) and at the film's own fixed lattice. r²SCAN found the structures, with the middle of a smooth cutoff at 330 eV in the searches and then at 540 eV. HSE06, DD-PBE0 and HISS are single points at those structures, at 510 eV. DD-PBE0 has 1/ε∞ = 0.282 of exact exchange, by the film's calculated ε∞, and HISS is a double range-separated hybrid. An even number of electrons was relaxed without spin, and then tested for a lower magnetic state in r²SCAN, but not in the hybrids. \"HSE06, relaxed\" is no single point, but has each structure converged again in HSE06. At each charge DFT relaxed starting structures about the site. Where a first round of those gave a form of the wanted sort, with an even number of electrons, a learned potential proposed more. The lowest form of that sort was taken, which needn't be the lowest in the cell. Where hops were searched, it then settled, step by step, into any lower minimum that it reaches with its charge kept, either over less than 0.2 eV or, if that minimum is no hop away, by a way no higher than its lowest hop. The film wasn't annealed about it. At +1 it's the ion F⁻ at the chosen O's site, or within 2.5 Å of it. At −1, r²SCAN searched for a form that traps two further electrons on metals, of which one lies within 4.2 Å of that site or of the ion. Where there is none, or the level (+1/−1) lies over the conduction edge, it's a shallow donor as far as this search shows, and any such trap is at most metastable. Its starts had the ion at or beside its site, so that form and level are for an ion that has had no time to diffuse away. Parting into a neutral vacancy and a distant ion is often lower, and is estimated apart, where both were calculated. That adds the vacancy's formation energy to that of the added ion that is its cell's lowest in r²SCAN, with no interaction or barrier. Charge 0 wasn't searched, since all three traps of one electron that we tested gave it to the band in a larger cell. A formation energy has the Fermi level at the same method's conduction edge, counts F from ½F₂ and O from ½O₂ at rest, and has Kumagai and Oba's correction for a charge's images. A level (q/q′) is the Fermi level at which those charges' lowest forms tie. Unless they say otherwise, levels are counted from the same method's conduction edge in the perfect cell, with its atoms at rest, so a positive one is in the band. The valence edge is that cell's highest filled level, and a level under it means that the holes would rather be in the band. Two charges' forms may lie at different places, and what is calculated from both then includes the energy of that move. The edges are from a 2×2×2 mesh through Γ. Electrons that spread over more than a quarter of the atoms are the band's, and give no value. Atoms' charges and spins, lengths and harmonic wavenumbers are r²SCAN's, the last with all but the defect's own atoms held. A free energy adds the ideal gases, those atoms' modes and an O₂'s spin states, less the chosen O's three modes for each O of the film that those atoms include or replace, and no other change in the film's vibrations or edges. To see whether the glass itself had relaxed, each of r²SCAN's forms was undone and relaxed, which can miss a gain. A form one hop away wasn't, and may include one. It's the end of a hop that was recorded, and others may end lower. In, Ga and Zn count as bonded to O, F or N within 2.65, 2.35 and 2.5 Å, and to Cl within 0.35 more. Two anions are bonded within 2.1 Å, or 2.3 with Cl. A metal's count of O leaves out an added O₂. Its bond to O is broken or made if it passes that length by 0.15 Å on both sides. Coordinates are in Å from the middle of the defect's anions, or from the O that has most of a lone hole, as are a form's distances to the chosen site and to other forms. The film's change leaves out any atom that is added or taken out, with its bonds.", "film's_making": "The film is modelled by 8 cubic, periodic and stoichiometric cells of 174 atoms, with no surface and no hydrogen of their own. A learned potential cooled each from a melt, at 10 K/ps from 1,900 to 700 K, at no pressure. r²SCAN relaxed the cells to zero pressure, though a cube keeps a shear stress of about 1 GPa, and aged them: it put a vacancy (neutral, and +2) or a proton at each O, or a hydride beside each metal atom, relaxed, undid that and relaxed again, and kept any form that was over 0.04 eV lower with no O–O or metal–metal bond. A wider search can still find lower ones. A sputtered or ALD film isn't made so, and its structure may differ.", "known_errors": "At 30 sites of ten such defects in three compositions, r²SCAN's search was repeated with up to twice the starts and other random shakes. Of their 55 forms, 51 kept their energy within 0.05 eV. The other four differed by 0.3 to 0.5 eV (20 to 35% of r²SCAN's mean gap), two each way, so a search can miss a lower form. The two that fell were among the five traps beside F or Cl, so the level (+1/−1) may well be too high, there by 0.15 eV. In cells four times as large, relaxed again in r²SCAN at the lower cutoff and with no new search, 55 formation energies moved by 0.13 eV, and 39 levels by 0.12 (root mean squares; both about 9% of that gap). Those of charged added O, of two holes and of two trapped electrons moved by up to 0.5. At the same structures, 16 r²SCAN levels differed in VASP by 0.04 eV, and 47 formation energies by 0.08 (root mean squares; 3 and 6% of that gap). From each method's conduction edge, 27 two-electron levels of added O, and of N, F or Cl in an O's place, lay on average 0.60 eV higher in r²SCAN than in the RPA with G₀W₀'s edge, and 0.42 higher in HSE06 (20 and 14% of G₀W₀'s gap). DD-PBE0's and HISS's differed from the RPA's by 2 and 4% of it (root mean squares).", "lab_check": "No energy or level of this defect in an amorphous film was compared with a measurement, so those and their trends with composition are unchecked. In crystals, the enthalpies of making ZnF₂ and GaF₃ from their metals' oxides and F₂, with O₂ given off, were compared with measured ones, at 298 K and with r²SCAN's harmonic modes. HSE06's were 2.5% off (0.05 eV for each F; a root mean square), within our bar of 0.2 eV, r²SCAN's and DD-PBE0's 3%, and HISS's 6%. In crystalline In₂O₃ and ZnO, r²SCAN's search found no form that traps further electrons. That agrees with measured films of In₂O₃ and (Mg,Zn)O, in which F is a shallow donor, though most of their F gives no carrier. HSE06's gap of amorphous InGaZnO₄ is 21% under measured ones, and DD-PBE0's and HISS's are 8 to 9% over.", "cell": {"atoms": "In24 Ga36 Zn12 O102", "side_Å": 12.95, "film's_density_g/cm³": 5.81}, "site": "cell 3, site 127 (InGa2Zn), an O that was chosen at random, apart from its cell's others", "that_O_in_the_perfect_film": {"its_metals_(and_how_many_O_each_has)": "Ga at 1.88 Å (4 O), Ga at 2.02 Å (5 O), Zn at 2.12 Å (4 O), In at 2.22 Å (6 O)", "Bader_charge_e": -1.31, "electron's_potential_energy_over_the_mean_at_O_eV": -0.38, "atoms_within_3.5_Å_of_it_xyz": "O 0.00 0.00 0.00; Ga -1.67 -0.01 -0.87; Ga 0.04 1.75 1.01; Zn -0.56 -0.99 1.79; In 1.38 -1.21 -1.25; O -0.28 0.77 2.55; O -1.41 2.35 -0.10; O -2.77 0.27 0.64; O 0.28 -2.87 -0.48; O 1.68 2.51 0.38; O 2.51 0.52 -1.70; O 0.01 -1.09 -2.90; O -2.52 -1.61 -1.13; O -1.97 1.04 -2.39; O 0.82 -2.25 2.32; O 0.47 2.25 -2.45; Ga 2.01 2.29 -1.48; O 2.72 -2.03 0.17"}, "cell's_gap_eV": {"r²SCAN": 1.6, "HSE06": 2.73, "DD-PBE0": 3.75, "HISS": 3.66, "HSE06, relaxed": 2.84}, "calculated_static_permittivity_in_the_correction": 12.9, "charges": [{"charge": "+1", "starting_structures": "26", "it_is": "a fluoride ion", "its_anions": [{"atom": "F", "its_metals_(and_how_many_O_each_has)": "Ga at 1.94 Å (4 O), In at 2.26 Å (5 O), Zn at 2.32 Å (4 O)", "Bader_charge_e": -0.8}], "from_the_chosen_site_Å": 0.57, "film's_change": {"furthest_move": "O by 1.26 Å", "move_over_0.5_Å": "6 O and 2 Ga", "bonds_broken": "3 In–O and 3 Ga–O", "bonds_made": "4 Ga–O and 1 Zn–O"}, "atoms_within_3.5_Å_xyz": "F 0.00 0.00 0.00; Ga -0.54 1.61 0.93; In 0.95 -1.41 -1.49; Zn -1.27 -1.20 1.53; O -0.90 0.54 2.39; O 1.08 2.42 0.24; O -2.59 -0.90 0.11; O 2.06 0.36 -1.87; O -2.08 1.94 -0.16; O -0.71 -0.95 -2.62; Ga -2.27 -0.63 -1.67; Ga 1.45 2.10 -1.60; O -0.28 -2.99 -0.65; O 0.23 -2.31 2.10; O 2.23 -2.27 -0.02; O -0.12 2.02 -2.52", "its_own_atoms'_wavenumbers_cm⁻¹": [418, 259, 181], "formation_energy_eV": {"r²SCAN": -1.05, "HSE06": -0.9, "DD-PBE0": -0.52, "HISS": -0.73, "HSE06, relaxed": -0.82}, "of_which_the_images'_correction_in_r²SCAN_eV": 0.08, "to_add_for_a_free_energy_eV": {"against": "1 bar of F₂ and 0.2 bar of O₂"}}, {"charge": "−1", "starting_structures": "42, of which 28 shared their charge with a band, or had no bond to hold it", "it_is": "a fluoride ion, with two electrons trapped near it", "its_anions": [{"atom": "F", "its_metals_(and_how_many_O_each_has)": "Ga at 1.89 Å (4 O), In at 2.21 Å (4 O)", "Bader_charge_e": -0.8}], "trapped_electrons": {"of_the_highest_filled_level": "Ga with 3 O has 26% (and gains 0.76 e), In with 4 O has 13% (and gains 0.32 e)", "closest_of_those_metals": "Ga–In at 2.65 Å, against 3.30 in the perfect film"}, "from_the_chosen_site_Å": 1.43, "film's_change": {"furthest_move": "Zn by 0.76 Å", "move_over_0.5_Å": "1 Zn, 2 O and 1 In", "bonds_broken": "2 In–O", "bonds_made": "1 Ga–O and 1 Zn–O"}, "atoms_within_3.5_Å_xyz": "F 0.00 0.00 0.00; Ga -0.99 1.58 0.30; In -0.11 -1.23 -1.83; O -1.71 0.58 1.69; Zn -1.83 -1.25 1.30; O 0.53 2.47 -0.51; O 1.34 0.25 -2.47; O 1.49 -2.31 -0.78; O -0.34 -2.48 1.50; O 2.04 -0.71 1.99; Zn 2.87 -1.33 0.30; O -2.44 1.85 -0.88; Ga 0.88 2.05 -2.32; Ga 0.76 -1.73 2.77; Ga -2.69 -0.58 -1.93", "its_own_atoms'_wavenumbers_cm⁻¹": [445, 269, 219], "trapped_electrons'_Kohn–Sham_level_from_the_conduction_edge_eV": {"r²SCAN": -0.24, "HSE06": -0.79, "DD-PBE0": -1.68, "HISS": -1.31, "HSE06, relaxed": -0.97}, "formation_energy_eV": {"r²SCAN": 1.35, "HSE06": 1.18, "DD-PBE0": 0.78, "HISS": 0.98, "HSE06, relaxed": 1.1}, "of_which_the_images'_correction_in_r²SCAN_eV": 0.08, "to_add_for_a_free_energy_eV": {"against": "1 bar of F₂ and 0.2 bar of O₂", "100 °C": -0.06}}], "between_the_charges'_forms_in_r²SCAN_Å": {"+1 and −1": 0.9}, "levels_from_the_conduction_edge_eV": {"(+1/−1)": {"r²SCAN": 1.2, "HSE06": 1.04, "DD-PBE0": 0.65, "HISS": 0.85, "HSE06, relaxed": 0.96}}, "stablest_of_these_charges_at_the_conduction_edge,_before_any_hop": {"r²SCAN": "+1", "HSE06": "+1", "DD-PBE0": "+1", "HISS": "+1", "HSE06, relaxed": "+1"}, "those_methods_agree_on_it": true, "formation_energy_of_this_site's_bare_vacancy,_before_any_settling_elsewhere,_by_charge_eV": {"+2": {"r²SCAN": 3.55, "HSE06": 3.65, "DD-PBE0": 4.52, "HISS": 4.49, "HSE06, relaxed": 3.81}, "0": {"r²SCAN": 4.39, "HSE06": 4.11, "DD-PBE0": 4.17, "HISS": 4.47, "HSE06, relaxed": 4.12}}, "energy_of_filling_it_from_½F₂,_with_electrons_at_the_conduction_edge_eV": {"from charge 0 to +1": {"r²SCAN": -5.44, "HSE06": -5.01, "DD-PBE0": -4.69, "HISS": -5.2, "HSE06, relaxed": -4.94}, "from charge +2 to +1": {"r²SCAN": -4.6, "HSE06": -4.56, "DD-PBE0": -5.04, "HISS": -5.22, "HSE06, relaxed": -4.62}}, "if_it_parts_into_that_vacancy_and_a_distant_ion": {"added_ions_compared_in_this_cell": 2, "formation_energy_of_the_lowest_at_−1_eV": {"r²SCAN": -3.47, "HSE06": -3.5, "DD-PBE0": -3.98, "HISS": -4.2, "HSE06, relaxed": -3.5}, "its_sum_with_the_neutral_vacancy's_eV": {"r²SCAN": 0.92, "HSE06": 0.61, "DD-PBE0": 0.18, "HISS": 0.27, "HSE06, relaxed": 0.62}, "that_sum_over_the_searched_form_at_−1_eV": {"r²SCAN": -0.43, "HSE06": -0.57, "DD-PBE0": -0.6, "HISS": -0.71, "HSE06, relaxed": -0.48}, "level_(+1/−1)_with_that_sum,_from_the_conduction_edge_eV": {"r²SCAN": 0.99, "HSE06": 0.76, "DD-PBE0": 0.35, "HISS": 0.5, "HSE06, relaxed": 0.72}}, "notes": ["At charge +1, this is the form into which it settled while its hops were searched, 0.31 eV under the first search's lowest in r²SCAN. ", "At charge +1, the film doesn't go back once the defect is undone, but in r²SCAN stays 0.31 eV over where it began.", "At charge −1, in r²SCAN, the highest filled level lies over the conduction edge or within 0.3 eV of it, so in a larger cell the band may take its electrons.", "In r²SCAN, HSE06, DD-PBE0, HISS and relaxed HSE06 it's a shallow donor here, unless the ion can leave its site behind, and this form at −1 is at most metastable."], "note_on_the_runs": "A run of rough relaxations has up to four, with the time of all and the steps of the longest.", "run_times": ["rough r²SCAN relaxations of a search, in our DFT code, 42 runs (174 atoms): 107 to 2,639 s each on 4 vCPUs (AMD EPYC, AMD EPYC 9755, Intel Xeon).", "relaxations with a learned potential, and not DFT (174 atoms): 7 s on one shared H100.", "r²SCAN relaxation and single point, in our DFT code, 5 runs (174 atoms): 164 to 325 s each on 8 vCPUs (AMD EPYC, AMD EPYC 9755).", "single points in HSE06, DD-PBE0, HISS, with the search for lower states, in our DFT code, 4 runs (174 atoms): 39 to 51 s each on one H100.", "HSE06 relaxation and single point, in our DFT code, 4 runs (174 atoms): 23 to 25 s each on one H100.", "r²SCAN force constants by finite differences, in our DFT code, 4 runs (174 atoms): 174 to 250 s each on 8 vCPUs (AMD EPYC, AMD EPYC 9755).", "the molecule F₂ in each method, with its modes, in our DFT code (2 atoms): 118 s on 8 vCPUs (AMD EPYC).", "the molecule O₂ in each method, in our DFT code (2 atoms): 42 s on one H200.", "rough r²SCAN relaxations of a search, in our DFT code (174 atoms): 38 s on 8 vCPUs (AMD EPYC).", "single points in r²SCAN, HSE06, DD-PBE0, HISS, with the search for lower states, in our DFT code (174 atoms): 139 s on one H100.", "single points in HSE06, with the search for lower states, in our DFT code (174 atoms): 41 s on one H100."]}